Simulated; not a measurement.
{"formula": "La6CrGe2S14", "space_group": "P1", "property": "surface energy and band edges", "of": {"face": "(0 1 0)", "terminations": ["half a plane of S, with S at 0.35 Å beneath it as cut", "half a plane of S, with S at 0.64 Å and La at 1.14 Å beneath it as cut"]}, "method": {"name": "r²SCAN on a slab", "program": "dft"}, "notes": ["The cut leaves half of one plane on each side, and a face that ends in a whole plane can have very different values.", "The cut breaks 12.3 La–S (2.95 to 3.12 Å) and 0.8 Ge–S (2.22 Å) bonds per nm², for the two new faces together.", "The slab's two sides differ, so its energy and stress are their means, and any pair of numbers is in the order of the terminations.", "The slab is bare and stoichiometric. A learned potential (PET-OMat) chose its cut.", "The remaining notes are on the crystal's structure and ground state.", "r²SCAN can choose the wrong magnetic order, or give one to a crystal that really has none."], "caution": "Some of these results are doubtful; see the notes after them.", "structure": {"cell": {"a": 5.85, "b": 10.272, "c": 10.402, "alpha": 119.22, "beta": 90.44, "gamma": 90.03}, "sites": [["La", "1a", 0, 0, 0], ["La", "1a", 0.0014, 0.4138, 0.512], ["La", "1a", 0.0048, 0.8901, 0.409], ["La", "1a", 0.4951, 0.123, 0.7645], ["La", "1a", 0.4971, 0.6466, 0.8694], ["La", "1a", 0.5004, 0.5331, 0.2759], ["Cr", "1a", 0.7343, 0.7674, 0.6369], ["Ge", "1a", 0.0792, 0.4373, 0.9708], ["Ge", "1a", 0.587, 0.0988, 0.3058], ["S", "1a", 0.2143, 0.1021, 0.3088], ["S", "1a", 0.2259, 0.3582, 0.7474], ["S", "1a", 0.2292, 0.2863, 0.0451], ["S", "1a", 0.2288, 0.6631, 0.1139], ["S", "1a", 0.4853, 0.937, 0.8973], ["S", "1a", 0.5051, 0.8471, 0.4843], ["S", "1a", 0.5072, 0.5332, 0.5561], ["S", "1a", 0.707, 0.4335, 0.968], ["S", "1a", 0.7331, 0.8731, 0.1637], ["S", "1a", 0.7343, 0.2473, 0.2279], ["S", "1a", 0.7352, 0.1791, 0.5296], ["S", "1a", 0.963, 0.0017, 0.7235], ["S", "1a", 0.9635, 0.6853, 0.7889], ["S", "1a", 0.9833, 0.6, 0.3789]], "relaxed_in": "r²SCAN", "starting_structure": "a calculated one from the Materials Project", "slab": {"atoms": 138, "thickness_A": 26.9, "surface_cell": {"a": 10.4, "b": 11.7, "gamma": 89.6}}}, "values": {"mean_surface_energy_J_per_m2": null, "ionisation_energy_eV": null, "electron_affinity_eV": null}, "ground_state": {"method": "r²SCAN", "program": "dft", "energy_above_hull_meV_per_atom": 0, "magnetic_order": "antiferromagnetic"}, "notes_on_the_results": {"notes": ["As cut, the slab has an electric field inside, from a polar cut or from charge that passes between its sides, and it wasn't relaxed. Another termination of this face needn't have one. Such a field tilts a slab's levels, and makes its energy depend on its thickness. So its figures are unreliable, and none is given as a value.", "The remaining notes are on the crystal's structure and ground state.", "The crystal's relaxation began in space group P3 with 23 atoms in the primitive cell, and didn't keep that symmetry.", "Without a U, the gap in r²SCAN of a compound with moments on an open d shell can be several times too narrow."], "on_the_method": {"known_error": "None applies, since it gives no value."}}, "run_times": {"this_property": ["The learned potential PET-OMat, first guess at the structure, which DFT may not use (46 atoms): 9 s on 4 vCPUs (Intel Xeon).", "The learned potential PET-OMat, screening and relaxations of candidate slabs, 4 runs: from 91 s (at most 96 atoms, 1 face) to 5.4 min (at most 200 atoms, 6 faces) on 16 vCPUs (AMD EPYC), summing to 14 min.", "r²SCAN single point, 19 runs (spin-polarised): from 44 s (46 atoms, 3×3×3 k-mesh) to 16 min (138 atoms, 9 k-points, cell with vacuum) on 16 vCPUs (AMD EPYC), summing to 83 min.", "r²SCAN single point, 10 runs (spin-polarised): from 2.8 min (46 atoms, 6×6×6 k-mesh) to 33 min (184 atoms, 24 k-points, cell with vacuum) on 32 vCPUs, summing to 2.6 h.", "r²SCAN relaxation in a fixed cell, 5 runs (spin-polarised, cell with vacuum): from 2.0 min (46 atoms, 9 k-points, 6 steps) to 8.5 min (92 atoms, 9 k-points, 7 steps) on 16 vCPUs (AMD EPYC), summing to 28 min.", "r²SCAN relaxation in a fixed cell, 4 runs (spin-polarised, cell with vacuum): from 4.8 min (138 atoms, 6 k-points, 9 steps) to 31 min (184 atoms, 12 k-points, 8 steps) on 32 vCPUs, summing to 59 min.", "r²SCAN single point with band energies, 5 runs (spin-polarised): from 22 s (46 atoms, 8 k-points, bands at 1 k-point) to 17 min (138 atoms, 9 k-points, bands at 14 k-points, cell with vacuum) on 16 vCPUs (AMD EPYC), summing to 44 min.", "r²SCAN single point with band energies (184 atoms, 24 k-points, bands at 14 k-points, spin-polarised, cell with vacuum): 41 min on 32 vCPUs (Intel Xeon).", "HSE06 single point with band energies (46 atoms, 8 k-points, bands at 3 k-points, spin-polarised): 3.2 min on 32 vCPUs (AMD EPYC).", "HSE06 single point, 3 runs (92 atoms, 4 k-points, spin-polarised, cell with vacuum): 14 to 36 min each on 16 vCPUs (AMD EPYC), summing to 68 min.", "Together these used 202 vCPU-hours.", "These runs were for 6 cuts of its faces together."]}}